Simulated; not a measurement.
{"series": "Cu adatoms on Ru(0001), with a quarter monolayer of an adsorbate", "what_changes": "the adsorbate", "about": "These values are gathered from the members' own records, and the series may have further members that aren't given here. A pair of members is compared in the methods that have both. The methods disagree on it if two put it in opposite orders, each by more than any stated margin, and it's otherwise too close to tell if one is within that margin. Signs are counted likewise. A percentage is null where the mean size is within the margin. Agreement between methods doesn't show that they're right.", "quantities": [{"quantity": "barrier for hopping, in the easiest direction, in eV", "methods_and_checks": [{"for": ["none"], "about": "Plane-wave PAW in the DFT code. Sites and paths were searched on a learned potential that was corrected to each member's first method, and were converged in every semilocal one, while any hybrid's values are single points. A barrier for hopping is the highest saddle on the lowest route that was found from the adatom's lowest site to a copy of it, less that site's energy. On flat faces, mostly of metals, r²SCAN+rVV10's barriers have a median error of 26% against 87 measurements, which misses our mark of 20%."}, {"for": ["C", "N", "O", "S", "Cl", "I"], "about": "Plane-wave PAW in the DFT code. Sites and paths were searched on a learned potential that was corrected to each member's first method, and were converged in every semilocal one, while any hybrid's values are single points. A barrier for hopping is the highest saddle on the lowest route that was found from the adatom's lowest site to a copy of it, less that site's energy. On flat faces, mostly of metals, r²SCAN+rVV10's barriers have a median error of 26% against 87 measurements, which misses our mark of 20%. No strained, capped, alloyed or partly covered metal was among them."}], "members": [{"member": "none", "note": "Its own record lists a doubt.", "r²SCAN+rVV10": 0.125, "PBEsol": 0.128, "RPBE": 0.101}, {"member": "C", "PBEsol": 0.307, "RPBE": 0.207}, {"member": "N", "note": "Its own record lists a doubt.", "PBEsol": 0.16, "r²SCAN+rVV10": 0.16, "RPBE": 0.22}, {"member": "O", "note": "Its own record lists a doubt.", "r²SCAN+rVV10": 0.237, "PBEsol": 0.264, "RPBE": 0.291}, {"member": "S", "r²SCAN+rVV10": 0.235, "PBEsol": 0.22, "RPBE": 0.252}, {"member": "Cl", "note": "Its own record lists a doubt. In r²SCAN+rVV10, PBEsol and RPBE its slab has a lower, reconstructed top layer, from which any adsorption energy counts.", "r²SCAN+rVV10": 0.361, "PBEsol": 0.402, "RPBE": 0.272}, {"member": "I", "note": "Its own record lists a doubt. In r²SCAN+rVV10, PBEsol and RPBE its slab has a lower, reconstructed top layer, from which any adsorption energy counts."}]}, {"quantity": "adsorption energy, in eV", "methods_and_checks": ["Plane-wave PAW in the DFT code. Sites and paths were searched on a learned potential that was corrected to each member's first method, and were converged in every semilocal one, while any hybrid's values are single points. An adsorption energy is from the clean slab and the free atom, and is negative where the atom binds. Against 26 measured adsorption energies of metal atoms, nearly all on metals, r²SCAN+rVV10's median error is 26% (0.53 eV; always guessing the measured median gives 15%), and it binds too strongly in 21. That misses our mark of 10%."], "members": [{"member": "none", "note": "Its own record lists a doubt.", "r²SCAN+rVV10": -3.644, "PBEsol": -3.622, "RPBE": -2.788}, {"member": "C", "r²SCAN+rVV10": -3.546, "PBEsol": -3.535, "RPBE": -2.628}, {"member": "N", "note": "Its own record lists a doubt.", "PBEsol": -3.192, "r²SCAN+rVV10": -3.217, "RPBE": -2.394}, {"member": "O", "note": "Its own record lists a doubt.", "r²SCAN+rVV10": -3.163, "PBEsol": -3.151, "RPBE": -2.348}, {"member": "S", "r²SCAN+rVV10": -3.402, "PBEsol": -3.364, "RPBE": -2.481}, {"member": "Cl", "note": "Its own record lists a doubt. In r²SCAN+rVV10, PBEsol and RPBE its slab has a lower, reconstructed top layer, from which any adsorption energy counts.", "r²SCAN+rVV10": -3.423, "PBEsol": -3.371, "RPBE": -2.561}, {"member": "I", "note": "Its own record lists a doubt. In r²SCAN+rVV10, PBEsol and RPBE its slab has a lower, reconstructed top layer, from which any adsorption energy counts.", "r²SCAN+rVV10": -3.411, "PBEsol": -3.366, "RPBE": -2.507}], "agreement": {"margin": 0.02, "all methods": {"on_each_member's_sign": {"agree": 7, "disagree": 0}, "on_each_pair's_order": {"agree": 18, "disagree": 0, "too_close_to_tell": 3}}, "PBEsol against r²SCAN+rVV10": {"on_each_member's_sign": {"agree": 7, "disagree": 0}, "on_each_pair's_order": {"agree": 18, "disagree": 0, "too_close_to_tell": 3}, "mean_difference": 0.0293, "mean_absolute_difference_as_percent_of_the_mean_size": 0.9, "mean_absolute_difference_in_changes_between_members_as_percent_of_their_mean_size": 9.7}, "RPBE against r²SCAN+rVV10": {"on_each_member's_sign": {"agree": 7, "disagree": 0}, "on_each_pair's_order": {"agree": 19, "disagree": 0, "too_close_to_tell": 2}, "mean_difference": 0.871, "mean_absolute_difference_as_percent_of_the_mean_size": 25.6, "mean_absolute_difference_in_changes_between_members_as_percent_of_their_mean_size": 26.2}}}]}